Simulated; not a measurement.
{"formula": "Sr3Fe2GaO9", "space_group": "P-3m1", "property": "magnetocrystalline anisotropy and orbital moments", "method": {"name": "r²SCAN with spin–orbit coupling, by second variation with a local stand-in for r²SCAN's exchange–correlation kernel in the spins' response", "program": "dft", "known_error": "On 20 ferromagnetic metals in our tests, given their measured structures and orders, it had the measured easy direction for 15 and the anisotropy constant within a factor of two for 10, but another order can reverse its sign."}, "notes": ["The finest k-mesh has 2,304 points, with 101 empty bands and a smearing of 0.1 eV.", "An element's sites are numbered as they come in the structure.", "The remaining notes are on the crystal's structure and ground state.", "r²SCAN+U can choose the wrong magnetic order, or give one to a crystal that really has none."], "caution": "The crystal's structure or ground state is in some doubt; see the notes after the results.", "values": {"anisotropy_constant_MJ_per_m3": null}, "structure": {"cell": {"a": 5.437, "c": 6.669}, "sites": [["Sr", "1a", 0, 0, 0], ["Sr", "2d", "1/3", "2/3", 0.3322], ["Fe", "2d", "1/3", "2/3", 0.8307], ["Ga", "1b", 0, 0, 0.5], ["O", "3e", 0.5, 0, 0], ["O", "6i", 0.1689, 0.8311, 0.6712]], "relaxed_in": "r²SCAN+U (U = 2.5 eV on Fe)", "starting_structure": "a calculated one from the Alexandria database"}, "ground_state": {"method": "r²SCAN+U", "program": "dft", "energy_above_hull_meV_per_atom": 40, "magnetic_order": "ferromagnetic"}, "notes_on_the_results": {"notes": ["None of the figures below is given as a value, since it is an oxide or a halide that comes out as a metal, which is often false and then spoils the anisotropy.", "Spin–orbit coupling is added to the collinear state by second variation. In r²SCAN the spin moments within atomic spheres are Fe 2.91, O1 0.08, O2 0.05 μB. This calculation leaves out the U, so its moments and gap differ from the ground state's. The net spin moment gives μ₀M = 0.48 T.", "The easy axis comes out as c. Spins at right angles to it, along a, cost 0.0020 meV per magnetic atom more, so K = 0.0037 MJ/m³, to within about 0.0055 from the k-points and their smearing.", "Orbital moments within atomic spheres, in second variation, with the spins along c and then along a, and positive where parallel to the atom's spin: Fe 0.005 and 0.005; O1 0.002 and 0.002 μB.", "The remaining notes are on the crystal's structure and ground state.", "The crystal comes out as a metal with its U, which suits insulators: a U favours moments, and an order of charges or orbitals that would open a gap can be missed."]}, "run_times": {"this_property": ["r²SCAN single point with force-theorem magnetic anisotropy, 2 runs (15 atoms, 288 k-points, spin-polarised): 29 s and 98 s (2,304-point k-mesh for the non-self-consistent bands) on 16 vCPUs (AMD EPYC).", "pymatgen, Ewald sums of magnetic dipoles: 1 s on 4 vCPUs (AMD EPYC).", "Together these used 34 vCPU-minutes."]}}